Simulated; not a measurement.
{"formula": "BaHfBi2", "space_group": "R-3m", "property": "optical response and colour of a metal", "method": {"name": "r²SCAN+rVV10", "program": "dft", "known_error": "In our tests on 21 metals, its reflectance near 633 nm missed the measured one by 4 percentage points in the median, but by 19 to 28 in copper, TiN and AuAl₂, and in an earlier test by 38 in VN."}, "notes": ["The spectrum is that of independent particles, without local fields or spin–orbit coupling. The free electrons' damping isn't calculated, but taken as 0.1 eV. The transitions between bands are smeared by 0.1 eV, and their lifetimes, which would smooth peaks and dips, are left out.", "A reflectance is a flat surface's at normal incidence, and the colour is that of its mirror reflection in daylight. They and ε are means over polarisations. The film is free-standing and has that mean ε, and the sunlight is AM1.5G. The sphere is far smaller than the wavelength, and a value for a range is a mean over photon energy. The dip is the lowest clear local minimum from 390 to 750 nm, and its place is only rough.", "The lowest plasmon is taken as the first energy at which ε₁ rises through zero with an ε₂ under 2, or under 5 if that zero is sharp. The strongest peak of energy loss can lie far higher. Over 8 eV ε₁ often grazes zero, so the plasmon can be many eV wide, and another zero could have counted. Its energy hasn't been tested against measurement."], "values": {"unscreened_plasma_energy_of_free_electrons_eV": 2.18, "least_unscreened_plasma_energy_over_polarisations_eV": 1.92, "polarisation_of_plasmon_and_onset": "across c", "lowest_plasmon_eV": 10.56, "interband_onset_eV": null, "reflectance_percent": {"450 nm": 41, "550 nm": 36, "633 nm": 41, "650 nm": 43}, "permittivity_at_633_nm": {"ε1": 3.6, "ε2": 11}, "dip_in_reflectance": {"wavelength_nm": 540, "reflectance_percent": 36}, "interband_ε2": {"0.5 eV": 5.3, "0.75 eV": 12, "1 eV": 23, "1.25 eV": 22, "1.5 eV": 18, "2 eV": 11, "3 eV": 9.8, "5 eV": 9.4}, "colour_CIELAB": {"L*": 68, "a*": 4, "b*": -3, "C*": 5}, "sunlight_absorbed_by_an_opaque_piece_percent": 56, "daylight_through_a_10_nm_film_percent": 39, "width_of_hyperbolic_range_eV": 0.0, "absorption_of_a_small_sphere_in_water_um2_per_um3": {"400 to 700 nm": 15, "700 to 1350 nm": 5.5}, "mean_interband_ε2_from_800_to_2500_nm": 17}, "structure": {"cell": {"a": 4.428, "c": 23.781}, "sites": [["Ba", "3a", 0, 0, 0], ["Hf", "3b", 0, 0, 0.5], ["Bi", "6c", 0, 0, 0.2342]], "relaxed_in": "r²SCAN+rVV10", "starting_structure": "a calculated one from the Alexandria database"}, "ground_state": {"method": "r²SCAN+rVV10", "program": "dft", "energy_above_hull_meV_per_atom": 13, "magnetic_order": "none"}, "notes_on_the_results": {"notes": ["The free electrons' plasma energy is 2.18 eV (2.3 across c and 1.9 along c). The plasmon is given for light polarised across c, where the crystal conducts best. That polarisation's ε₁ first rises through zero at 0.45 eV, but with an ε₂ of 13 that is too damped to count as a plasmon. The lowest zero that is sharp, or has little loss, is the plasmon at 10.56 eV.", "Up to 8 eV, the mean ε₂ of the transitions between bands has local peaks of 24 at 1.1 eV, 13 at 2.7 eV and 12 at 4.0 eV. For light polarised across c, the ε₂ of the transitions between bands is already over 1 at 0.3 eV, the lowest energy that is looked at, so no onset is given. A clear window, in which it stays under 1 just above the plasmon, is looked for only where the plasmon lies under 5 eV.", "At 633 nm, depending on the polarisation, it reflects 43% across c and 37% along c, a contrast of 6 points.", "The absorption of a small sphere of it in water has no strong, clear peak between 0.5 and 5 eV, but rises to 54 μm² per μm³ by 5 eV. The sphere's plasmon needs ε₁ near −3.5 and a small ε₂.", "From 4.13 eV to 5.43 eV, ε₁ is negative for one polarisation and positive for another. But to count as hyperbolic it has to be larger in size than ε₂ in both, and no such range is 0.05 eV wide. Within that stretch it comes nearest at 4.38 eV, where ε is −1.3 + 10i across c and 1.5 + 11i along c.", "The remaining notes are on the crystal's structure and ground state.", "Spin–orbit coupling takes the ground state's density of states at the Fermi level from 0.18 to 0.23 per eV per atom."]}, "run_times": {"this_property": ["r²SCAN+rVV10 single point with independent-particle optics (4 atoms, 500 k-points, 81 bands, k·p interpolation between the k-points): 48 s on 4 vCPUs (Intel Xeon)."]}}